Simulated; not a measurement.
{"formula": "ScHfFe2", "space_group": "P4/mmm", "property": "relaxed structure and formation energy", "method": {"name": "r²SCAN", "program": "dft", "known_error": "On magnetic metals in our tests, it missed measured formation enthalpies by 0.08 eV per atom and volumes by 2% on average. Its competing phases and elements may have used any of our builds. Put on one zero, their energies agreed within 0.13 meV per atom in nine of ten, but about one magnetic run in fifty ended in another state."}, "notes": ["A learned potential took the relaxation's first steps, and DFT finished it. No distortion of lower symmetry was looked for, except any that an order of spins or orbitals brings, so the crystal may be unstable against one.", "The values with spin–orbit coupling rest on a further run, with no atom moved and the spins started along c. All the others leave it out.", "The hull is built from a list of measured and predicted phases of these elements, in the same method. Most of those were relaxed by a learned potential and then loosely by DFT, which in a few left the potential's cell as it was.", "In our tests the cohesive energies of 22 transition metals missed by 0.4 eV per atom on average, and a compound carries its elements' errors in proportion.", "The states at the Fermi level are averaged over about 0.1 eV.", "The formation energy is relative to hcp Sc (ferromagnetic in r²SCAN, unlike the real metal; the moments lower that metal by about 40 meV per Sc atom), hcp Hf and ferromagnetic bcc Fe.", "r²SCAN puts the magnetic metals Cr, Fe and Co too low in energy beside many of their compounds, so one that has been made can seem unstable, most of all where that element is among its competing phases. In our tests, the formation energies of CoSb, Co₂P, Zr₂Co, HfCo₂, FeGe, FeSi and Cr₃Si lay about 0.1 to 0.2 eV per atom above measured ones, but those of Pt's alloys with Cr or Fe (CrPt₃, FePt, FePt₃ and Fe₃Pt) lay about as far below.", "r²SCAN can give a metal moments that are too large, or that the real one lacks, and can choose the wrong order."], "caution": "Some of these results are doubtful; see the notes after them.", "structure": {"cell": {"a": 3.227, "c": 6.271}, "sites": [["Sc", "1a", 0, 0, 0], ["Hf", "1b", 0, 0, 0.5], ["Fe", "2h", 0.5, 0.5, 0.2687]], "relaxed_in": "r²SCAN", "before_relaxation": {"source": "a calculated one from the Alexandria database", "space_group": "P4/mmm", "cell": {"a": 3.128, "c": 6.259}, "sites": [["Sc", "1a", 0, 0, 0], ["Hf", "1b", 0, 0, 0.5], ["Fe", "2h", 0.5, 0.5, 0.2582]]}}, "values": {"formation_energy_eV_per_atom": 0.005, "energy_above_hull_meV_per_atom": 197, "cohesive_energy_eV_per_atom": 4.92, "band_gap_eV": 0.0, "states_at_fermi_level_per_eV_per_atom": 0.76, "unenhanced_sommerfeld_coefficient_mJ_per_K2_per_mol_of_atoms": 1.8, "density_g_per_cm3": 8.52, "volume_Å3_per_atom": 16.32, "magnetic_order": "antiferromagnetic", "kind_of_order_is_decided_in_this_method": true, "net_moment_μB_per_formula_unit": 0.0, "formation_energy_with_spin_orbit_eV_per_atom": -0.001, "band_gap_with_spin_orbit_eV": 0.0, "states_at_fermi_level_with_spin_orbit_per_eV_per_atom": 0.78, "dimensions_of_bonding": 3, "is_polar": false, "nearest_neighbours_Å": {"Hf–Fe": 2.7, "Sc–Fe": 2.84}, "neighbours": {"Sc": "8 Fe at 2.84 Å, 2 Hf at 3.14 Å and 4 Sc at 3.23 Å", "Hf": "8 Fe at 2.70 Å, 2 Sc at 3.14 Å and 4 Hf at 3.23 Å", "Fe": "4 Hf at 2.70 Å, 4 Sc at 2.84 Å and 5 Fe (1 at 2.90 and 4 at 3.23 Å)"}, "lowest_mixture_of_other_formulas": [{"formula": "HfFe2", "space_group": "Fd-3m", "share_of_atoms": 0.75, "formation_energy_eV_per_atom": -0.256, "structure_is_from": "the Materials Project"}, {"formula": "Sc", "share_of_atoms": 0.25}], "energy_above_that_mixture_meV_per_atom": 197}, "notes_on_the_results": {"notes": ["Another structure of this formula, one built by analogy with a form of ScHfCo₂, in space group Fm-3m, lies 17 meV per atom above the crystal.", "In its magnetic order, a distortion strains the crystal by up to 2.2%, which is averaged out in the structure that is given."]}, "run_times": {"relaxation_and_ground_state": ["The learned potential PET-OMat, first guess at the structure, which DFT may not use (4 atoms): 8 s on 4 vCPUs (Intel Xeon).", "r²SCAN single point, 7 runs (spin-polarised): from 10 s (4 atoms, 150 k-points) to 3.2 min (8 atoms, 288 k-points, light settings) on 4 vCPUs (Intel Xeon), summing to 5.6 min.", "r²SCAN relaxation, 4 runs (4 atoms): from 18 s (576 k-points, spin-polarised, 5 steps) to 40 s (512 k-points, spin-polarised, 6 steps) on 4 vCPUs (Intel Xeon), summing to 1.7 min.", "r²SCAN relaxation, 6 runs (spin-polarised): from 9 s (8 atoms, 256 k-points, 7 steps) to 60 s (8 atoms, 1,600 k-points, 4 steps) on 16 vCPUs, summing to 2.7 min.", "r²SCAN single point, 16 runs (light settings): from 7 s (4 atoms, 648 k-points) to 37 s (8 atoms, 360 k-points, spin-polarised) on 4 vCPUs (Intel Xeon), summing to 5.2 min.", "r²SCAN single point (8 atoms, 1,600 k-points, spin-polarised): 54 s on 16 vCPUs (Intel Xeon).", "r²SCAN single point with band energies (8 atoms, 1,600 k-points, bands at 305 k-points, spin-polarised): 33 s on 16 vCPUs (AMD EPYC).", "r²SCAN single point with density of states (8 atoms, 225 k-points, 1,800-point k-mesh for the density of states, spin-polarised): 14 s on 16 vCPUs (Intel Xeon).", "r²SCAN+SOC single point with density of states (8 atoms, 225 k-points, 1,800-point k-mesh for the density of states): 61 s on 16 vCPUs (Intel Xeon).", "Together these used 2.3 vCPU-hours."]}}